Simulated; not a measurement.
{"formula": "Cu2ZnIn2S5", "space_group": "Cm", "property": "point defect", "of": {"defect": "Cr on Zn's site"}, "method": {"name": "HSE06 supercell at one k-point, with the atoms held where r²SCAN left them after a search in PBEsol, and corrected for its size", "program": "VASP 6.6.1, with our DFT code for the band gap and the permittivities, and pydefect 0.10.1 for the correction", "known_error": "Twelve levels of V to Ni in five semiconductors, none an oxide or halide, lay 0.2 eV too near the valence band on average and up to 0.75."}, "notes": ["Charges from +4 to −2 were calculated, in a supercell of 50 atoms whose images lie 9.5 Å apart. There, at one mean-value k-point, away from Γ, VASP relaxed 39 defect structures with PBEsol, and then, with r²SCAN, the best at each charge that the defect held. A relaxation stops, often at its first step in the second functional, once it is predicted to gain under 4 meV more in the first or 8 meV in the second, and that gain is counted. One that runs out of steps may have up to 50 meV left. The size correction (after Kumagai and Oba) uses a static permittivity of 10.5 to 10.9 by axis, from our DFT code's perturbation theory with r²SCAN. That functional gives this crystal a direct gap of only 0.32 eV, so the permittivity is a rough one, from a coarse k-mesh that avoids the points of high symmetry.", "VASP then ran HSE06 on five of the defect's structures and on the perfect cell, with the atoms held. Those are the states that were stable in r²SCAN or might become so, with any other spin that lay lowest in PBEsol but that neither of the two could hold, and the hybrid hasn't tested any other charge. The valence-band top is the perfect cell's highest level, moved by r²SCAN's step from its k-point to the true top, and the gap of 1.2 eV is HSE06's by our DFT code.", "Where Cr has a partly filled d or f shell, its levels are less sure, since its structures and spins come from semilocal functionals, and a hybrid too can misplace such a shell.", "Only the nearest neighbours are listed, so longer bonds may be left out.", "The remaining notes are on the crystal's structure and ground state.", "r²SCAN puts Cu's and Ag's filled d levels too high, so such a compound's gap is typically 0.6 to 1.1 eV too narrow, and can close."], "values": {"host_band_gap_eV": 1.16, "stable_charges": [0], "transition_levels": []}, "structure": {"cell": {"a": 20.263, "b": 3.91, "c": 5.477, "beta": 105.68}, "sites": [["Cu", "2a", 0, 0, 0], ["Cu", "2a", 0.1998, 0, 0.2017], ["Zn", "2a", 0.4062, 0, 0.4154], ["In", "2a", 0.5965, 0, 0.6031], ["In", "2a", 0.8025, 0, 0.8183], ["S", "2a", 0.1005, 0, 0.3269], ["S", "2a", 0.3004, 0, 0.5311], ["S", "2a", 0.4963, 0, 0.7749], ["S", "2a", 0.7001, 0, 0.98], ["S", "2a", 0.9073, 0, 0.1755]], "relaxed_in": "r²SCAN", "starting_structure": "a calculated one from the Materials Project"}, "ground_state": {"method": "r²SCAN", "program": "our DFT code", "energy_above_hull_meV_per_atom": 12, "magnetic_order": "none"}, "notes_on_the_results": {"notes": ["The defect is neutral at every Fermi level, with no level found in the gap. No positive state was found to be stable in the gap (though the crossing (+1/0) lies only 0.06 eV inside the valence band). No negative state was found to be stable in the gap (though the crossing (0/−1) lies only 0.26 eV inside the conduction band).", "Counting from the valence-band top, the study from r²SCAN's energies, in the same gap, has (+1/0) at 0.46 eV.", "At a charge of 0, with four unpaired electrons and 95% of the atoms' spin on one Cr, it has 4 S at 2.33 to 2.46 Å, where Zn had 4 S at 2.29 to 2.39 Å.", "In HSE06 some of the charge is in a band at a charge of +4, so that state is left out."]}, "run_times": {"this_property": ["Our DFT code, r²SCAN single point (10 atoms, 48 k-points): 11 s on 4 vCPUs (Intel Xeon 6975P-C).", "Our DFT code, HSE06 single point (10 atoms, 100 k-points): 2.9 min on 16 vCPUs (AMD EPYC).", "Our DFT code, r²SCAN single point with band energies (10 atoms, 100 k-points, bands at 4 k-points): 15 s on 4 vCPUs (AMD EPYC).", "Our DFT code, r²SCAN DFPT permittivity and Born charges with their ground state (10 atoms, 48 k-points): 2.2 min on 16 vCPUs (AMD EPYC).", "Our DFT code, r²SCAN DFPT Γ-point phonons with their ground state (10 atoms, 48 k-points): 14 min on 16 vCPUs (AMD EPYC).", "pydefect, finite-size charge corrections, 42 runs: 1 to 6 s each on 4 vCPUs, summing to 1.8 min.", "Its runs, timed or not, include those on the perfect crystal, and the semilocal search for the defect's structures."]}}